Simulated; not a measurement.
{"formula": "W3CoB3", "space_group": "Cmcm", "property": "surface energy and work function", "of": {"face": "(1 0 0)", "termination": "W3CoB3, with W3CoB3 at 1.58 Å beneath it as cut"}, "method": {"name": "r²SCAN on a slab", "program": "dft", "known_error": "In our r²SCAN tests, work functions were 0.2 eV too low on average and up to 0.7 (37 faces of 16 crystals), and five elements' mean surface energies within 21% of measurement; compounds' are untested."}, "notes": ["The slab has no spin, so any moment that Co would take up at the face is left out.", "The surface stress is rough: in our test on one face of a metal, it went from 0.8 to 1.9 N/m with the mesh and the thickness.", "The cut breaks 31.0 W–B (2.31 to 2.35 Å), 26.6 W–W (2.84 to 3.17 Å), 8.9 Co–B (2.05 Å) and 8.9 W–Co (2.64 Å) bonds per nm², for the two new faces together.", "The slab is bare and stoichiometric. A learned potential (PET-OMat) chose its cut and starting positions, from which r²SCAN relaxed it. A reconstruction may have been missed, and no other thickness was tried.", "The values leave out spin–orbit coupling."], "structure": {"cell": {"a": 3.167, "b": 8.412, "c": 10.727}, "sites": [["W", "4c", 0, 0.0014, 0.25], ["W", "8f", 0, 0.2886, 0.1063], ["Co", "4a", 0, 0, 0], ["B", "4c", 0, 0.7085, 0.25], ["B", "8f", 0, 0.4151, 0.6022]], "relaxed_in": "r²SCAN", "starting_structure": "a measured one from the Crystallography Open Database", "slab": {"atoms": 98, "thickness_A": 11.1, "surface_cell": {"a": 8.41, "b": 10.73, "gamma": 90.0}}}, "values": {"surface_energy_J_per_m2": 4.26, "work_function_eV": 4.64, "tensile_surface_stress_averaged_over_directions_N_per_m": 3.3, "outer_atoms_move_out_from_slab_middle_A": {"W": -0.12, "Co": -0.03, "B": -0.08}}, "ground_state": {"method": "r²SCAN", "program": "dft", "energy_above_hull_meV_per_atom": 0, "magnetic_order": "none"}, "run_times": {"this_property": ["The learned potential PET-OMat, first guess at the structure, which DFT may not use (14 atoms): 8 s on 4 vCPUs (Intel Xeon).", "The learned potential PET-OMat, screening and relaxations of candidate slabs, 4 runs: from 29 s (at most 112 atoms, 1 face) to 3.2 min (at most 112 atoms, 13 faces) on 16 vCPUs (Intel Xeon), summing to 5.2 min.", "r²SCAN relaxation in a fixed cell (70 atoms, 24 k-points, cell with vacuum, 7 steps): 86 s on 16 vCPUs (AMD EPYC).", "r²SCAN single point (70 atoms, 54 k-points, cell with vacuum): 61 s on 16 vCPUs (AMD EPYC).", "r²SCAN single point (14 atoms, 1,674 k-points): 2.0 min on 4 vCPUs (AMD EPYC).", "r²SCAN relaxation in a fixed cell, 3 runs (cell with vacuum): from 19 s (14 atoms, 144 k-points, 5 steps) to 92 s (98 atoms, 20 k-points, 7 steps) on 16 vCPUs (AMD EPYC), summing to 2.4 min.", "r²SCAN single point, 6 runs: from 20 s (14 atoms, 2,268 k-points) to 1.7 min (98 atoms, 42 k-points, cell with vacuum) on 16 vCPUs (AMD EPYC), summing to 5.2 min.", "Together these used 4.2 vCPU-hours.", "These runs were for 4 cuts of its faces together."]}}